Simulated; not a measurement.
{"formula": "Rb3Na3CdI8", "space_group": "R-3m", "property": "Bader charges", "method": {"name": "r²SCAN+rVV10, with Bader's analysis of the density", "program": "our DFT code", "known_error": "In our tests on over 100 crystals, our DFT code's and VASP's mean charges of an element differed by 0.01 e in the median, and by about 0.3 e at most, in perchlorates, where our DFT code's match a calculation with all the electrons."}, "notes": ["Sites are numbered by element in the order of the structure's list, and are given only where an element's atoms differ by 0.05 e or more.", "A Bader charge is not an oxidation state: in a salt it's usually smaller, and in an alloy it also counts how the atoms share the space.", "Our own script averages the atoms' charges, and gives any maximum of the density on a bond between two like atoms of a non-metal or metalloid to those atoms.", "The values leave out spin–orbit coupling.", "The remaining notes are on the crystal's structure and ground state.", "The gap of a halide in r²SCAN+rVV10 is typically 25 to 35% too narrow, by our tests.", "With spin–orbit coupling a gap in r²SCAN+rVV10 is usually too narrow, so it needn't be nearer the real one than the gap without."], "values": {"mean_charges_e": {"Rb": 0.82, "Na": 0.87, "Cd": 0.93, "I": -0.75}, "charges_of_unlike_sites_e": {"I1": -0.84, "I2": -0.72}, "mean_basin_volumes_Å3": {"Rb": 29.8, "Na": 10.4, "Cd": 19.4, "I": 55.5}}, "structure": {"cell": {"a": 9.266, "c": 25.009}, "sites": [["Rb", "9d", 0.5, 0, 0.5], ["Na", "9e", 0.5, 0, 0], ["Cd", "3a", 0, 0, 0], ["I", "6c", 0, 0, 0.2623], ["I", "18h", 0.1579, 0.8421, 0.0675]], "relaxed_in": "r²SCAN+rVV10", "starting_structure": "a calculated one from the Alexandria database"}, "ground_state": {"method": "r²SCAN+rVV10", "program": "our DFT code", "energy_above_hull_meV_per_atom": 34, "magnetic_order": "none"}, "notes_on_the_results": {"notes": ["The basins leave out 6% of the cell, where the density is under 0.001 electrons per bohr³."]}, "run_times": {"this_property": ["Our DFT code, r²SCAN+rVV10 single point with Bader charges (15 atoms, 4×4×4 k-mesh): 67 s on 4 vCPUs (Intel Xeon)."]}}